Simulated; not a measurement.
{"formula": "AgSc2InTe4", "space_group": "Cmcm", "property": "relaxed structure and formation energy", "method": {"name": "r²SCAN+rVV10", "program": "dft"}, "notes": ["A learned potential took the relaxation's first steps, and DFT finished it. No distortion of lower symmetry was looked for, except any that an order of spins or orbitals brings, so the crystal may be unstable against one.", "The values with spin–orbit coupling rest on a further run, with no atom moved. All the others leave it out.", "The hull is built from a list of measured and predicted phases of these elements, in the same method. Most of those were relaxed by a learned potential and then loosely by DFT, which in a few left the potential's cell as it was.", "In our tests the cohesive energies of 22 transition metals missed by 0.4 eV per atom on average, and a compound carries its elements' errors in proportion.", "A label such as Te1 counts that element's sites, in the structure's order.", "Our list of phases has no other structure of this formula, so none was compared.", "r²SCAN+rVV10 puts Cu's and Ag's filled d levels too high, so such a compound's gap is typically 0.6 to 1.1 eV too narrow, and can close."], "caution": "Some of these results are doubtful; see the notes after them.", "values": {"formation_energy_eV_per_atom": -0.899, "energy_above_hull_meV_per_atom": 112, "cohesive_energy_eV_per_atom": 3.93, "band_gap_eV": 0.0, "states_at_fermi_level_per_eV_per_atom": 0.03, "unenhanced_sommerfeld_coefficient_mJ_per_K2_per_mol_of_atoms": 0.07, "density_g_per_cm3": 6.03, "volume_Å3_per_atom": 28.35, "magnetic_order": "none", "formation_energy_with_spin_orbit_eV_per_atom": -0.89, "band_gap_with_spin_orbit_eV": 0.0, "states_at_fermi_level_with_spin_orbit_per_eV_per_atom": 0.03, "dimensions_of_bonding": 3, "is_polar": false, "nearest_neighbours_Å": {"Ag–Te": 2.73, "Sc–Te": 2.95, "In–Te": 3.24}, "neighbours": {"Ag": "4 Te at 2.73 Å, 4 Sc at 3.44 Å and 2 In at 3.61 Å [AgTe₄ tetrahedron, angles 101 to 111°]", "Sc": "6 Te at 2.95 to 3.02 Å and 2 Ag at 3.44 Å [ScTe₆ octahedron, angles 78 to 99°]", "In": "6 Te (2 at 3.24 and 4 at 3.37 Å) and 2 Ag at 3.61 Å [InTe₆ trigonal prism]", "Te1": "4 Sc at 2.99 Å", "Te2": "2 Ag at 2.73 Å, 2 Sc at 2.97 Å and 2 In at 3.24 Å", "Te3": "1 Ag at 2.73 Å, 3 Sc (2 at 2.95 and 1 at 3.02 Å) and 2 In at 3.37 Å"}, "lowest_mixture_of_other_formulas": [{"formula": "Sc2Te3", "space_group": "Fddd", "share_of_atoms": 0.625, "formation_energy_eV_per_atom": -1.442, "structure_is_from": "the Materials Project"}, {"formula": "InTe", "space_group": "R3m", "share_of_atoms": 0.25, "formation_energy_eV_per_atom": -0.439, "structure_is_by_analogy": true}, {"formula": "Ag", "share_of_atoms": 0.125}], "energy_above_that_mixture_meV_per_atom": 112}, "structure": {"cell": {"a": 4.21, "b": 14.25, "c": 15.12}, "sites": [["Ag", "4c", 0, 0.1597, 0.25], ["Sc", "8f", 0, 0.3729, 0.5724], ["In", "4c", 0, 0.8654, 0.25], ["Te", "4a", 0, 0, 0], ["Te", "4c", 0, 0.538, 0.25], ["Te", "8f", 0, 0.2687, 0.1015]], "relaxed_in": "r²SCAN+rVV10", "before_relaxation": {"source": "a calculated one from the Alexandria database", "space_group": "Cmcm", "cell": {"a": 4.216, "b": 14.41, "c": 15.333}, "sites": [["Ag", "4c", 0, 0.1606, 0.25], ["Sc", "8f", 0, 0.3757, 0.5745], ["In", "4c", 0, 0.8599, 0.25], ["Te", "4a", 0, 0, 0], ["Te", "4c", 0, 0.5366, 0.25], ["Te", "8f", 0, 0.2659, 0.0992]]}}, "notes_on_the_results": {"notes": ["The states at the Fermi level are averaged over about 0.1 eV. Its bands overlap so little that this average may be what gives it most of them, so they and the Sommerfeld coefficient are only rough.", "Through its 4 Te, Ag shares edges with 4 Sc and 3 In, and corners with 2 Ag (Ag–Te–Ag 101°), 2 Sc and 2 In. Through its 6 Te, Sc shares edges with 2 Ag, 5 Sc and 1 In, and corners with 1 Ag, 3 Sc (Sc–Te–Sc 129 to 180°) and 6 In. Through its 6 Te, In shares faces with 2 In, edges with 3 Ag and 2 Sc, and corners with 2 Ag and 12 Sc.", "The formation energy is relative to fcc Ag, hcp Sc (ferromagnetic in r²SCAN+rVV10, unlike the real metal; the moments lower that metal by about 40 meV per Sc atom), fcc In and trigonal Te.", "No lower state came from starting with parallel spins.", "It has no gap, as the valence and conduction bands overlap, by at least 0.04 eV.", "With spin–orbit coupling it has no gap, as the valence and conduction bands overlap by at least 0.05 eV. Without it there is none, as they overlap by at least 0.04 eV. The two overlaps come from different k-points, so a change in them needn't all be the coupling's."], "on_the_method": {"known_error": "On compounds with a large volume per atom in our tests, it missed measured formation enthalpies by 0.06 eV per atom and volumes by 1.7% on average. Its competing phases and elements may have used any of our builds. Put on one zero, their energies agreed within 0.13 meV per atom in nine of ten, but about one magnetic run in fifty ended in another state."}}, "run_times": {"relaxation_and_ground_state": ["The learned potential PET-MAD, first guess at the structure, which DFT may not use (16 atoms): 11 s on 4 vCPUs (AMD EPYC).", "r²SCAN+rVV10 single point, 2 runs (16 atoms): 17 s (80 k-points, light settings) and 27 s (24 k-points, spin-polarised) on 4 vCPUs (AMD EPYC).", "r²SCAN+rVV10 single point, 3 runs (16 atoms): from 11 s (80 k-points, spin-polarised, light settings) to 16 s (192 k-points) on 16 vCPUs (AMD EPYC), summing to 39 s.", "r²SCAN+rVV10 relaxation (16 atoms, 96 k-points, 6 steps): 23 s on 16 vCPUs (AMD EPYC).", "r²SCAN+rVV10 single point with band energies, 2 runs (16 atoms, 96 k-points): 11 s (bands at 8 k-points) and 28 s (bands at 130 k-points) on 16 vCPUs (AMD EPYC).", "r²SCAN+rVV10 single point with density of states (16 atoms, 40 k-points, 320-point k-mesh for the density of states): 16 s on 16 vCPUs (AMD EPYC).", "r²SCAN+rVV10+SOC single point with density of states (16 atoms, 40 k-points, 320-point k-mesh for the density of states): 62 s on 16 vCPUs (AMD EPYC).", "r²SCAN+rVV10+SOC single point with band energies (16 atoms, 40 k-points, bands at 9 k-points): 27 s on 16 vCPUs (AMD EPYC).", "Together these used 59 vCPU-minutes."]}}